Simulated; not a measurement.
{"series": "Guests in place of Ir at 0.0 and 4.4 Å in Ir(111)", "what_changes": "the guest", "about": "These values are gathered from the members' own records, and the series may have further members that aren't given here. A pair of members is compared in the methods that have both. The methods disagree on it if two put it in opposite orders, each by more than any stated margin, and it's otherwise too close to tell if one is within that margin. Signs are counted likewise. A percentage is null where the mean size is within the margin. Agreement between methods doesn't show that they're right.", "quantities": [{"quantity": "the formation energy at the inner site, in eV", "methods_and_checks": ["Plane-wave PAW DFT in VASP 6.6.1, with its usual datasets at 450 eV. rev-vdW-DF2 made the structures, from the proposals of the learned potential PET-MAD. RPBE, BEEF-vdW and r²SCAN+rVV10 are single points on those, with all lengths scaled to each one's own lattice. The face is an ideal one, in a small cell with no other defect, and energies are electronic unless they say otherwise. The outer site is that element's outermost, and the inner one the deepest that was calculated on the same sublattice, each with its depth under the face's outermost atoms. B, C, N, O, P, S, the halogens, Ga, As, In and Sb are counted from their hydrides less H2, H from H2, Mn from its free atom, and the rest from their solids. Our check against measurements, mostly quoted ones, had only lone atoms in pure metals, with no halogen and only two on a lattice site. It added the interstitials' zero-point energies. For the deepest H's energy against the enthalpy of solution in the bulk, in 14 cases (H), rev-vdW-DF2 was off by a mean 0.11 eV (24% of their mean size), and by 21% in the changes between them, which met our mark. The first figure is 42% in RPBE, 52% in BEEF-vdW and 23% in r²SCAN+rVV10. For the face's state against the deepest, beside the enthalpy of segregation, in 15 cases (C, S, Si and H), rev-vdW-DF2 was off by a mean 0.29 eV (23% of their mean size), and by 56% in the changes between them, which missed our mark. The first figure is 25% in RPBE, 25% in BEEF-vdW and 30% in r²SCAN+rVV10. Those on a lattice site were off by 0.70 eV (50%) and 0.75 eV (79%), against measurements that we had marked beforehand as weak."], "members": [{"member": "H", "note": "At 0.0 Å the guest lies 1.9 Å off the site, at the side of the vacancy, whose own cost these energies include. At 4.4 Å the guest lies 1.3 Å off the site, at the side of the vacancy, whose own cost these energies include.", "rev-vdW-DF2": 2.16, "RPBE": 2.02, "BEEF-vdW": 2.23, "r²SCAN+rVV10": 2.07}, {"member": "B", "note": "At 0.0 Å the guest lies 1.1 Å off the site, beside or over the vacancy, rather than in it. At 4.4 Å the guest lies 1.3 Å off the site, beside or over the vacancy, rather than in it.", "rev-vdW-DF2": 0.7}, {"member": "C", "note": "At 0.0 Å the guest lies 1.8 Å off the site, beside or over the vacancy, rather than in it. At 4.4 Å the guest lies 1.8 Å off the site, beside or over the vacancy, rather than in it. The state at 0.0 Å isn't the lowest that was found. A structure with the guest over 2.4 Å from the site lies 0.86 eV lower, in rev-vdW-DF2 on the structures' mesh, and such structures weren't sought for themselves.", "rev-vdW-DF2": 4.57, "RPBE": 4.61, "BEEF-vdW": 4.52, "r²SCAN+rVV10": 4.82}, {"member": "N", "note": "At 0.0 Å the guest lies 2.2 Å off the site, beside or over the vacancy, rather than in it. At 4.4 Å the guest lies 1.0 Å off the site, beside or over the vacancy, rather than in it. The state at 0.0 Å isn't the lowest that was found. A structure with the guest over 2.4 Å from the site lies 0.16 eV lower, in rev-vdW-DF2 on the structures' mesh, and such structures weren't sought for themselves.", "rev-vdW-DF2": 4.51, "RPBE": 4.73, "BEEF-vdW": 4.54, "r²SCAN+rVV10": 4.71}, {"member": "O", "note": "At 0.0 Å the guest lies 2.0 Å off the site, beside or over the vacancy, rather than in it. At 4.4 Å the guest lies 1.1 Å off the site, beside or over the vacancy, rather than in it.", "rev-vdW-DF2": 4.18, "RPBE": 4.43, "BEEF-vdW": 4.24, "r²SCAN+rVV10": 4.23}, {"member": "F", "note": "At 0.0 Å the guest lies 2.3 Å off the site, beside or over the vacancy, rather than in it.", "rev-vdW-DF2": 4.56, "RPBE": 4.83, "BEEF-vdW": 4.51, "r²SCAN+rVV10": 4.63}, {"member": "Mg"}, {"member": "Al", "rev-vdW-DF2": -1.28, "RPBE": -1.32, "BEEF-vdW": -1.32, "r²SCAN+rVV10": -1.45}, {"member": "Si", "r²SCAN+rVV10": -0.3}, {"member": "P", "rev-vdW-DF2": 1.04, "RPBE": 1.45, "BEEF-vdW": 1.12, "r²SCAN+rVV10": 1.27}, {"member": "S", "note": "At 0.0 Å the guest lies 1.9 Å off the site, beside or over the vacancy, rather than in it.", "rev-vdW-DF2": 2.31, "RPBE": 2.84, "BEEF-vdW": 2.49, "r²SCAN+rVV10": 2.64}, {"member": "Cl", "rev-vdW-DF2": 4.83, "RPBE": 5.44, "BEEF-vdW": 5.07, "r²SCAN+rVV10": 5.21}, {"member": "Sc", "rev-vdW-DF2": -2.12, "RPBE": -1.91, "BEEF-vdW": -2.07, "r²SCAN+rVV10": -2.24}, {"member": "Ti", "rev-vdW-DF2": -2.7, "RPBE": -2.6, "BEEF-vdW": -2.61, "r²SCAN+rVV10": -2.91}, {"member": "Mn", "rev-vdW-DF2": -4.51, "RPBE": -3.92, "BEEF-vdW": -3.96, "r²SCAN+rVV10": -4.34}, {"member": "Co", "note": "The state at 2.2 Å has a moment in r²SCAN+rVV10 that differs from rev-vdW-DF2's by over 0.8 μB, so that method's structure may differ too.", "BEEF-vdW": 0.2}, {"member": "Cu", "RPBE": 0.6}, {"member": "Zn", "r²SCAN+rVV10": 0.05}, {"member": "Ga", "rev-vdW-DF2": -1.6, "RPBE": -1.31, "BEEF-vdW": -1.52, "r²SCAN+rVV10": -1.84}, {"member": "Ge"}, {"member": "As", "note": "At 0.0 Å the guest lies 1.0 Å off the site, beside or over the vacancy, rather than in it."}, {"member": "Br", "rev-vdW-DF2": 4.66, "RPBE": 5.33, "BEEF-vdW": 4.92, "r²SCAN+rVV10": 5.23}, {"member": "Nb", "rev-vdW-DF2": -2.07, "RPBE": -2.03, "BEEF-vdW": -2.04, "r²SCAN+rVV10": -2.23}, {"member": "Mo", "rev-vdW-DF2": -1.28, "RPBE": -1.24, "BEEF-vdW": -1.22, "r²SCAN+rVV10": -1.32}, {"member": "Ru"}, {"member": "Rh", "rev-vdW-DF2": -0.09, "RPBE": -0.08, "BEEF-vdW": -0.07, "r²SCAN+rVV10": -0.09}, {"member": "Pd"}, {"member": "Ag", "rev-vdW-DF2": 1.53, "RPBE": 1.62, "BEEF-vdW": 1.64, "r²SCAN+rVV10": 1.6}, {"member": "In", "rev-vdW-DF2": -1.28, "RPBE": -0.82, "BEEF-vdW": -1.22, "r²SCAN+rVV10": -1.44}, {"member": "Sn", "BEEF-vdW": 0.7}, {"member": "Sb", "note": "At 0.0 Å the guest lies 0.9 Å off the site, beside or over the vacancy, rather than in it."}, {"member": "I", "note": "At 0.0 Å the guest lies 2.1 Å off the site, beside or over the vacancy, rather than in it. The state at 0.0 Å isn't the lowest that was found. A structure with the guest over 2.4 Å from the site lies 0.05 eV lower, in rev-vdW-DF2 on the structures' mesh, and such structures weren't sought for themselves.", "rev-vdW-DF2": 4.27, "RPBE": 4.92, "BEEF-vdW": 4.39, "r²SCAN+rVV10": 4.78}, {"member": "Hf", "rev-vdW-DF2": -2.48, "RPBE": -2.35, "BEEF-vdW": -2.44, "r²SCAN+rVV10": -2.69}, {"member": "Ta", "rev-vdW-DF2": -2.24, "RPBE": -2.19, "BEEF-vdW": -2.22, "r²SCAN+rVV10": -2.39}, {"member": "W", "rev-vdW-DF2": -1.28, "RPBE": -1.25, "BEEF-vdW": -1.24, "r²SCAN+rVV10": -1.3}, {"member": "Pt"}]}, {"quantity": "the energy at the outer site over that at the inner, in eV", "methods_and_checks": ["Plane-wave PAW DFT in VASP 6.6.1, with its usual datasets at 450 eV. rev-vdW-DF2 made the structures, from the proposals of the learned potential PET-MAD. RPBE, BEEF-vdW and r²SCAN+rVV10 are single points on those, with all lengths scaled to each one's own lattice. The face is an ideal one, in a small cell with no other defect, and energies are electronic unless they say otherwise. The outer site is that element's outermost, and the inner one the deepest that was calculated on the same sublattice, each with its depth under the face's outermost atoms. B, C, N, O, P, S, the halogens, Ga, As, In and Sb are counted from their hydrides less H2, H from H2, Mn from its free atom, and the rest from their solids. Our check against measurements, mostly quoted ones, had only lone atoms in pure metals, with no halogen and only two on a lattice site. It added the interstitials' zero-point energies. For the deepest H's energy against the enthalpy of solution in the bulk, in 14 cases (H), rev-vdW-DF2 was off by a mean 0.11 eV (24% of their mean size), and by 21% in the changes between them, which met our mark. The first figure is 42% in RPBE, 52% in BEEF-vdW and 23% in r²SCAN+rVV10. For the face's state against the deepest, beside the enthalpy of segregation, in 15 cases (C, S, Si and H), rev-vdW-DF2 was off by a mean 0.29 eV (23% of their mean size), and by 56% in the changes between them, which missed our mark. The first figure is 25% in RPBE, 25% in BEEF-vdW and 30% in r²SCAN+rVV10. Those on a lattice site were off by 0.70 eV (50%) and 0.75 eV (79%), against measurements that we had marked beforehand as weak."], "members": [{"member": "H", "note": "At 0.0 Å the guest lies 1.9 Å off the site, at the side of the vacancy, whose own cost these energies include. At 4.4 Å the guest lies 1.3 Å off the site, at the side of the vacancy, whose own cost these energies include.", "rev-vdW-DF2": -1.08, "RPBE": -0.95, "BEEF-vdW": -1.11, "r²SCAN+rVV10": -1.03}, {"member": "B", "note": "At 0.0 Å the guest lies 1.1 Å off the site, beside or over the vacancy, rather than in it. At 4.4 Å the guest lies 1.3 Å off the site, beside or over the vacancy, rather than in it.", "BEEF-vdW": -0.69, "r²SCAN+rVV10": -0.68}, {"member": "C", "note": "At 0.0 Å the guest lies 1.8 Å off the site, beside or over the vacancy, rather than in it. At 4.4 Å the guest lies 1.8 Å off the site, beside or over the vacancy, rather than in it. The state at 0.0 Å isn't the lowest that was found. A structure with the guest over 2.4 Å from the site lies 0.86 eV lower, in rev-vdW-DF2 on the structures' mesh, and such structures weren't sought for themselves.", "rev-vdW-DF2": -0.8, "RPBE": -0.64, "BEEF-vdW": -0.8, "r²SCAN+rVV10": -0.74}, {"member": "N", "note": "At 0.0 Å the guest lies 2.2 Å off the site, beside or over the vacancy, rather than in it. At 4.4 Å the guest lies 1.0 Å off the site, beside or over the vacancy, rather than in it. The state at 0.0 Å isn't the lowest that was found. A structure with the guest over 2.4 Å from the site lies 0.16 eV lower, in rev-vdW-DF2 on the structures' mesh, and such structures weren't sought for themselves.", "rev-vdW-DF2": -2.16, "RPBE": -2.26, "BEEF-vdW": -2.24, "r²SCAN+rVV10": -2.19}, {"member": "O", "note": "At 0.0 Å the guest lies 2.0 Å off the site, beside or over the vacancy, rather than in it. At 4.4 Å the guest lies 1.1 Å off the site, beside or over the vacancy, rather than in it.", "rev-vdW-DF2": -2.28, "RPBE": -2.37, "BEEF-vdW": -2.36, "r²SCAN+rVV10": -2.23}, {"member": "F", "note": "At 0.0 Å the guest lies 2.3 Å off the site, beside or over the vacancy, rather than in it.", "rev-vdW-DF2": -2.9, "RPBE": -3.03, "BEEF-vdW": -2.95, "r²SCAN+rVV10": -3.01}, {"member": "Mg", "RPBE": -0.82, "BEEF-vdW": -0.88, "r²SCAN+rVV10": -0.97}, {"member": "Al", "rev-vdW-DF2": -0.54, "RPBE": -0.37, "BEEF-vdW": -0.4}, {"member": "Si", "rev-vdW-DF2": -0.86, "BEEF-vdW": -0.74, "r²SCAN+rVV10": -0.85}, {"member": "P", "rev-vdW-DF2": -1.56, "RPBE": -1.47, "BEEF-vdW": -1.49, "r²SCAN+rVV10": -1.65}, {"member": "S", "note": "At 0.0 Å the guest lies 1.9 Å off the site, beside or over the vacancy, rather than in it.", "rev-vdW-DF2": -2.62, "RPBE": -2.73, "BEEF-vdW": -2.68, "r²SCAN+rVV10": -2.9}, {"member": "Sc"}, {"member": "Ti", "RPBE": 0.3, "BEEF-vdW": 0.3, "r²SCAN+rVV10": 0.27}, {"member": "Mn", "rev-vdW-DF2": 0.0, "RPBE": -0.03, "BEEF-vdW": -0.06, "r²SCAN+rVV10": -0.26}, {"member": "Co", "note": "The state at 2.2 Å has a moment in r²SCAN+rVV10 that differs from rev-vdW-DF2's by over 0.8 μB, so that method's structure may differ too.", "rev-vdW-DF2": 0.0, "RPBE": 0.0, "BEEF-vdW": -0.04}, {"member": "Cu", "rev-vdW-DF2": -0.6, "RPBE": -0.54, "BEEF-vdW": -0.6, "r²SCAN+rVV10": -0.54}, {"member": "Zn", "rev-vdW-DF2": -0.96, "RPBE": -0.86, "BEEF-vdW": -0.91, "r²SCAN+rVV10": -0.88}, {"member": "Ga", "rev-vdW-DF2": -1.13, "BEEF-vdW": -1.04, "r²SCAN+rVV10": -1.05}, {"member": "Ge", "rev-vdW-DF2": -1.47, "RPBE": -1.33, "BEEF-vdW": -1.37, "r²SCAN+rVV10": -1.42}, {"member": "As", "note": "At 0.0 Å the guest lies 1.0 Å off the site, beside or over the vacancy, rather than in it.", "rev-vdW-DF2": -1.83, "RPBE": -1.75, "BEEF-vdW": -1.73, "r²SCAN+rVV10": -1.91}, {"member": "Nb", "BEEF-vdW": 0.27}, {"member": "Mo", "rev-vdW-DF2": 0.42, "RPBE": 0.46}, {"member": "Ru", "rev-vdW-DF2": 0.26, "RPBE": 0.27, "BEEF-vdW": 0.26, "r²SCAN+rVV10": 0.28}, {"member": "Rh", "rev-vdW-DF2": -0.04, "RPBE": -0.05, "BEEF-vdW": -0.07, "r²SCAN+rVV10": -0.02}, {"member": "Pd", "rev-vdW-DF2": -0.58, "RPBE": -0.6, "r²SCAN+rVV10": -0.58}, {"member": "Ag", "rev-vdW-DF2": -1.39, "RPBE": -1.42, "BEEF-vdW": -1.45, "r²SCAN+rVV10": -1.42}, {"member": "In", "rev-vdW-DF2": -2.15, "RPBE": -2.04, "BEEF-vdW": -2.01, "r²SCAN+rVV10": -2.13}, {"member": "Sn", "rev-vdW-DF2": -2.2, "RPBE": -2.04, "BEEF-vdW": -2.02, "r²SCAN+rVV10": -2.15}, {"member": "Sb", "note": "At 0.0 Å the guest lies 0.9 Å off the site, beside or over the vacancy, rather than in it.", "rev-vdW-DF2": -2.46, "RPBE": -2.28, "BEEF-vdW": -2.22, "r²SCAN+rVV10": -2.4}, {"member": "I", "note": "At 0.0 Å the guest lies 2.1 Å off the site, beside or over the vacancy, rather than in it. The state at 0.0 Å isn't the lowest that was found. A structure with the guest over 2.4 Å from the site lies 0.05 eV lower, in rev-vdW-DF2 on the structures' mesh, and such structures weren't sought for themselves.", "rev-vdW-DF2": -4.73, "RPBE": -4.78, "BEEF-vdW": -4.67, "r²SCAN+rVV10": -5.22}, {"member": "Hf", "rev-vdW-DF2": -0.37, "RPBE": -0.3, "r²SCAN+rVV10": -0.36}, {"member": "Ta", "BEEF-vdW": 0.37}, {"member": "W", "RPBE": 0.54, "r²SCAN+rVV10": 0.5}, {"member": "Pt", "rev-vdW-DF2": -0.55, "RPBE": -0.56}]}]}